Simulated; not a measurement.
{"film": "amorphous Ta₂O₅", "guest": "Cr", "method": "Plane-wave PAW DFT in our DFT code, at Γ, in fixed periodic cells with one added atom of the guest. Many starts were proposed by a learned potential, and r²SCAN found every structure here, with a cutoff of 330 eV, coarse grids and a held total spin. Energies are single points at those structures, with a free spin and the program's search for lower electronic states, in r²SCAN, r²SCAN+rVV10 and PBEsol at 570 eV, and in HSE06 and DD-PBE0 at 510 eV. (The cutoffs are smooth, and the program's warnings quote their upper ends, 10% higher.) Another method may prefer another site, spin or path than r²SCAN's. DD-PBE0 is PBE0 with 1/ε∞ of exact exchange, here 0.23. A full shell with a wide gap was tested for a magnetic state only in r²SCAN. There is no spin–orbit coupling, and no thermal or zero-point term. A cell's highest filled and lowest empty Kohn–Sham levels are given where they lie at the guest, shifted for its images, which can put them outside the gap.", "cells": "The film is modelled by 6 periodic cells, with no surface, which were chosen from 8 for a low energy and a wide gap. First the learned potential PET-MAD-S 1.6 quenched them from the melt at a median rate of about 70 K/ps, with springs to keep hot anions from pairing. r²SCAN, in an earlier build of our DFT code, then aged each by keeping whichever of over 100 local disturbances lowered it, and r²SCAN+rVV10 relaxed it to zero stress. This record uses 3 of them.", "check_against_measurements": "We found no measured energy of solution or charge level to check these against. Ten ions' bonds in silica, two silicate glasses and As₂Se₃ were a mean of 3.7% from those in X-ray absorption, and mostly too long, which missed our mark of 3%. The measured ions have compensating charges nearby, which these lack, and six are in a glass of another composition.", "known_errors": "Cells scatter by a median 0.14 eV, and in 10 trials another seed's first search moved the stablest energy by a mean of 0.15 eV (each about 6% of a typical one), and at worst by 0.65 eV. In cells four times as large, 9 energies at charge +1 moved by a mean of 0.02 eV (about 1%), 16 at +2 by 0.10 eV (2%), and 10 at higher charges by 0.25 eV (5%), and at worst by 0.53 eV. About a tenth of charged sites have a potential that is centred away from the guest, and can be further off. VASP's r²SCAN, at the same structures, differed from 21 energies of solution by a mean of 0.04 eV (1.5%). A search twice as hard found a site over 0.1 eV lower for 16 of 81 charges, and ended that much higher for 3. Real films have rarer and deeper sites, and other defects, than a few small cells do, and their density may differ.", "film_alone": {"atoms_in_a_cell": {"O": 75, "Ta": 30}, "density_g_per_cm3": 7.82, "r²SCAN_permittivity_at_Γ_as_a_median_of_three_cells": {"static": 22.33, "optical": 4.35}, "gap_at_Γ_eV": {"r²SCAN": 3.74, "r²SCAN+rVV10": 3.73, "PBEsol": 3.27, "HSE06": 4.81, "DD-PBE0": 5.39}}, "definitions": "An energy of solution is that of moving one atom from its own crystal (antiferromagnetic bcc Cr, relaxed in each semilocal method on a dense mesh), or from the vacuum, to the lowest site found in a cell. Any electrons go to or from the middle of that method's gap. A real contact sets another Fermi level, and each eV higher adds the charge × 1 eV, so a negative energy needn't mean that the metal dissolves. A charge is the whole cell's, and needn't be the guest's oxidation state. Its images are corrected by Kumagai and Oba's scheme. Charges from 0 to +4 were tried. A learned potential relaxed over 100 starts in a cell, in its voids and its bonds, and at each charge r²SCAN relaxed the lowest few and some others. In cell 1 r²SCAN also started from low sites found there for Ti, Au and Sn. In cell 2 r²SCAN also started from low sites found there for V, Rh and Ge. In cell 3 r²SCAN also started from low sites found there for W, Mn and Ir. The guest replaces no atom, so a slow reaction with the film could end lower. A charge has values only if r²SCAN leaves no loose electron, hole or spin in the film in at least half of the cells, though the film's own bonds may take up or give a pair of electrons. A level under 0 or over the gap lies in a band. Two of the film's atoms count as bonded up to 0.33 Å over their covalent radii's sum, unless both are Si, Ge, B or P and they share two or more N, O or C neighbours. A bond is listed as broken or made only if their distance also changes by over 0.5 Å, and a metal's contacts with metals, Si or Ge aren't listed.", "stablest_charge_at_mid-gap": {"r²SCAN": "+3", "r²SCAN+rVV10": "+3", "PBEsol": "+3", "HSE06": "+3", "DD-PBE0": "+3"}, "its_mean_energy_of_solution_eV": {"from_its_crystal": {"r²SCAN": -2.8, "r²SCAN+rVV10": -2.9, "PBEsol": -1.74}, "from_the_free_atom": {"r²SCAN": -6.29, "r²SCAN+rVV10": -6.65, "PBEsol": -6.49, "HSE06": -6.3, "DD-PBE0": -6.28}}, "references'_moments_μB": {"the_free_atom": 6.0, "an_atom_of_its_crystal": {"r²SCAN": 2.4, "r²SCAN+rVV10": 2.4, "PBEsol": 0.0}}, "mean_charge_levels_over_the_valence_edge_eV": {"r²SCAN": {"+4/+3": 0.89, "+3/+2": 2.47}, "r²SCAN+rVV10": {"+4/+3": 0.89, "+3/+2": 2.46}, "PBEsol": {"+4/+3": 1.07, "+3/+2": 2.37}, "HSE06": {"+4/+3": 1.21, "+3/+2": 2.91}, "DD-PBE0": {"+4/+3": 1.55, "+3/+2": 3.21}}, "methods_agree_on": {"the_stablest_charge": true, "the_sign_from_its_crystal": true, "the_sign_from_the_free_atom": true}, "by_charge": {"+3": {"mean_from_its_crystal_eV": {"r²SCAN": -2.8, "r²SCAN+rVV10": -2.9, "PBEsol": -1.74}, "mean_from_the_free_atom_eV": {"r²SCAN": -6.29, "r²SCAN+rVV10": -6.65, "PBEsol": -6.49, "HSE06": -6.3, "DD-PBE0": -6.28}, "r²SCAN_lowest_sites": {"cell 1": {"charge_correction_in_that_eV": 0.62, "film's_bonds_changed": "none", "guest's_Bader_charge_e": 1.89, "cell's_moment_μB": 3.0, "guest's_Hirshfeld_moment_μB": 2.71, "highest_filled_level": {"over_the_film's_valence_edge_eV": 0.15, "share_on_the_guest": 0.69}, "lowest_empty_level": {"over_the_film's_valence_edge_eV": 2.87, "share_on_the_guest": 0.54}}, "cell 2": {"from_its_crystal_eV": -2.65, "charge_correction_in_that_eV": 0.49, "film's_bonds_changed": {"broken": {"Ta–O": 3}, "made": {"Ta–O": 3}}, "neighbours_Å": "O 1.88, O 1.93, O 1.96, O 2.00, O 2.03", "guest's_Bader_charge_e": 1.88, "cell's_moment_μB": 3.0, "guest's_Hirshfeld_moment_μB": 2.73, "highest_filled_level": {"over_the_film's_valence_edge_eV": 0.29, "share_on_the_guest": 0.61}, "lowest_empty_level": {"over_the_film's_valence_edge_eV": 2.8, "share_on_the_guest": 0.62}}, "cell 3": {"from_its_crystal_eV": -2.93, "charge_correction_in_that_eV": 0.61, "film's_bonds_changed": "none", "neighbours_Å": "O 1.93, O 1.97, O 1.98, O 2.00, O 2.01, O 2.10", "guest's_Bader_charge_e": 1.89, "cell's_moment_μB": 3.0, "guest's_Hirshfeld_moment_μB": 2.67, "highest_filled_level": {"over_the_film's_valence_edge_eV": 0.23, "share_on_the_guest": 0.59}, "lowest_empty_level": {"over_the_film's_valence_edge_eV": 3.08, "share_on_the_guest": 0.47}}}}, "+4": {"mean_from_its_crystal_eV": {"r²SCAN+rVV10": -1.93, "PBEsol": -1.18}, "mean_from_the_free_atom_eV": {"r²SCAN": -5.31, "r²SCAN+rVV10": -5.68, "PBEsol": -5.92, "HSE06": -5.1, "DD-PBE0": -5.13}, "r²SCAN_lowest_sites": {"cell 1": {"charge_correction_in_that_eV": 0.98, "film's_bonds_changed": {"broken": {"Ta–O": 2}, "made": {"Ta–O": 1}}, "guest's_Bader_charge_e": 2.05, "cell's_moment_μB": 2.0, "guest's_Hirshfeld_moment_μB": 1.85, "highest_filled_level": {"over_the_film's_valence_edge_eV": -0.07, "share_on_the_guest": 0.53}, "lowest_empty_level": {"over_the_film's_valence_edge_eV": 1.9, "share_on_the_guest": 0.58}, "atoms_within_3.6_Å_of_the_guest_xyz": "O -1.39 0.83 0.65; O -0.25 -1.66 -0.52; O 1.72 0.53 0.17; O -0.40 0.99 -1.57; O 0.41 -0.16 2.20; Ta -1.36 0.33 2.67; O 0.20 3.04 -0.13; Ta -1.67 2.48 -0.71; Ta 2.44 0.30 2.20; O 2.02 0.20 -2.60; O -2.51 -0.99 2.01; Ta 3.12 0.55 -1.23; O -0.63 -1.07 -3.18; Ta -1.37 -2.37 -2.13; O 2.65 -1.62 1.70; Ta 0.21 0.78 -3.45"}, "cell 2": {"from_its_crystal_eV": -1.9, "charge_correction_in_that_eV": 0.79, "film's_bonds_changed": {"broken": {"Ta–O": 6}, "made": {"Ta–O": 6}}, "guest's_Bader_charge_e": 2.07, "cell's_moment_μB": 2.0, "guest's_Hirshfeld_moment_μB": 2.0, "highest_filled_level": {"over_the_film's_valence_edge_eV": -0.18, "share_on_the_guest": 0.48}, "lowest_empty_level": {"over_the_film's_valence_edge_eV": 1.45, "share_on_the_guest": 0.58}}, "cell 3": {"charge_correction_in_that_eV": 1.18, "film's_bonds_changed": "none", "guest's_Bader_charge_e": 2.07, "cell's_moment_μB": 2.0, "guest's_Hirshfeld_moment_μB": 1.9, "highest_filled_level": {"over_the_film's_valence_edge_eV": -0.55, "share_on_the_guest": 0.51}, "lowest_empty_level": {"over_the_film's_valence_edge_eV": 1.11, "share_on_the_guest": 0.62}}}}}, "charges_with_no_value": {"0": "In r²SCAN an electron lies in the film, away from the guest, in most or all of the cells.", "+1": "In r²SCAN an electron lies in the film, away from the guest, in most or all of the cells."}, "run_times": ["the guest's starting places, by geometry alone, 3 runs: 5 s each on 4 vCPUs (AMD EPYC 9755).", "relaxations with a learned potential, and not DFT, 30 runs (106 atoms): 4 to 18 s each on one shared H100.", "relaxations at each charge, in r²SCAN at the searches' cutoff, in our DFT code, 3 runs (106 atoms): 205 to 245 s each on one H100.", "relaxations at each charge, in r²SCAN at the searches' cutoff, in our DFT code, 9 runs (106 atoms): 863 to 1,667 s each on 4 vCPUs (AMD EPYC 9755).", "single points in r²SCAN, then r²SCAN+rVV10, then PBEsol, with the search for lower states, in our DFT code, 12 runs (105 to 106 atoms): 105 to 453 s each on 8 vCPUs (AMD EPYC, AMD EPYC 9755).", "single points in HSE06, then DD-PBE0, with the search for lower states, in our DFT code, 3 runs (105 atoms): 15 to 18 s each on one H200.", "relaxations of the film with the guest taken out, in r²SCAN at the searches' cutoff, in our DFT code, 5 runs (105 atoms): 156 to 335 s each on 4 vCPUs (AMD EPYC 9755).", "single points in HSE06, then DD-PBE0, with the search for lower states, in our DFT code, 9 runs (106 atoms): 37 to 55 s each on one H100.", "single points in r²SCAN, with the search for lower states, in our DFT code, 3 runs (105 atoms): 135 to 240 s each on 8 vCPUs (AMD EPYC 9755).", "the free atom in r²SCAN, in our DFT code (1 atoms): 26 s on 8 vCPUs (AMD EPYC).", "the free atom in r²SCAN+rVV10, in our DFT code (1 atoms): 35 s on 8 vCPUs (AMD EPYC).", "the free atom in PBEsol, in our DFT code (1 atoms): 19 s on 8 vCPUs (AMD EPYC).", "the free atom in HSE06, in our DFT code (1 atoms): 29 s on 8 vCPUs (AMD EPYC).", "the free atom in DD-PBE0, in our DFT code (1 atoms): 36 s on 8 vCPUs (AMD EPYC 9755).", "the guest's own crystal, relaxed in r²SCAN, in our DFT code (2 atoms): 11 s on 8 vCPUs (AMD EPYC).", "the guest's own crystal, relaxed in r²SCAN+rVV10, in our DFT code (2 atoms): 11 s on 8 vCPUs (AMD EPYC).", "the guest's own crystal, relaxed in PBEsol, in our DFT code (2 atoms): 16 s on 8 vCPUs (AMD EPYC)."]}